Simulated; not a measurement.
{"material": "PbSn₀.₇₅Ti₀.₂₅O₃/Ba₀.₅Pb₀.₅HfO₃ on PbSn₀.₇₅Ti₀.₂₅O₃(001)", "family": "junctions of perovskite oxides", "design": {"substrate": "PbSn0.75Ti0.25O3", "face": "001", "first": "PbSn0.75Ti0.25O3", "second": "Ba0.5Pb0.5HfO3"}, "junction": "PbSn₀.₇₅Ti₀.₂₅O₃/Ba₀.₅Pb₀.₅HfO₃ on PbSn₀.₇₅Ti₀.₂₅O₃(001)", "structure": "perovskite", "substrate": "PbSn₀.₇₅Ti₀.₂₅O₃", "face": "(001)", "method": {"program": "dft", "version": "0.2.0 for most permittivities and relaxations of superlattices", "settings": "PAW at 520 eV. Each layer is relaxed in r²SCAN as a strained bulk crystal. Its band edges are those of a dielectric-dependent hybrid, which is PBE0 with its share of exact exchange set once to the inverse of the layer's electronic permittivity in r²SCAN. r²SCAN adds the shifts from a finer k-mesh and from spin–orbit coupling. The potentials at the atoms of an r²SCAN superlattice line up the two layers, whose middles are held while the interfaces relax, and the barriers are the mean of its two interfaces'."}, "check_against_measurements": {"summary": "The barrier for holes was compared with five measured junctions (Schafranek et al., 2011; Treske et al., 2015; Baniecki et al., 2017; Kim et al., 2019; Hoffmann et al., 2026), which are too few for a verdict. Two of the five are photoemission values that their authors think 0.3 and 0.4 eV too small, and two more junctions were left out since laboratories disagree. Its mean error was 0.58 eV in a value, more than the measured values' mean size of 0.34 eV, and 0.43 eV in a change between two junctions, which beats predicting no change (0.73 eV) only through one of the five. Two barriers calculated as 1.1 eV were measured as 0.16 and 0.30 eV, and one calculated as −0.54 eV as 0.15 eV. HSE06, which hadn't been chosen beforehand, did better on the same five, with 0.37 eV in a value and 0.16 eV in a change. The barrier for electrons did worse than predicting no change, with a mean error of 1.2 eV on six junctions, whose values were derived from valence offsets and gaps, or from tunnelling fits that their authors call underestimates (Kim et al., 2017 and 2019; Cho et al., 2021). Alloys and the gaps are unchecked.", "properties": {"barrier for holes": {"bar": "missed, with too few cases, an error in a change of 0.43 eV, against a bar of 0.35 and 0.73 for predicting no change, and an error in a value of 0.58 eV, against a bar of 0.17", "least_change_taken_as_resolved": "0.75 eV"}}, "failed": {"barrier for electrons": "an error in a change of 0.83 eV, against a bar of 0.13 and 0.27 for predicting no change"}}, "warnings": "An alloy is one small ordered cell, the interfaces are undoped, and the atoms don't vibrate. Whether a layer could be grown, or would relax its strain, separate or take another structure, is untested. Each bulk layer keeps a centre of inversion, so a ferroelectric is calculated unpolarised. The superlattice's free planes can polarise. In five junctions with a titanate, barring their moves in the plane changed the r²SCAN line-up by up to 0.05 eV. Relaxed in the DFT code's r²SCAN, eleven alloys' lattice constants lay from 0.1% below to 0.8% above the interpolated ones, so an alloy's strains can be out by that much. Two B cations in equal amounts are in rock-salt order, whose gap may be far from a random alloy's. The layers share an AO plane at one interface and a BO₂ plane at the other, and the barriers are the mean of the two. Those planes leave no charge even where the cations' valences differ, so any electron gas is left out.", "definitions": "The barrier for electrons is the second layer's conduction edge less the first's, and that for holes is the first's valence edge less the second's. Of the four methods, the last is the result, and the only one that the check against measurements speaks of. The substrate only sets the lattice in the plane. Strain is positive under tension, against a lattice that in an alloy is interpolated linearly between calculated ones.", "barriers_from_the_first_layer_into_the_second_eV": {"r²SCAN": {"electrons": 0.906, "holes": 0.003}, "HSE06": {"electrons": 0.89, "holes": -0.034}, "dielectric-dependent hybrid": {"electrons": 0.97, "holes": 0.101}, "that hybrid with spin–orbit coupling": {"electrons": 0.421, "holes": 0.089}}, "calculated_alignment": "between straddling and staggered, as one barrier is under 0.1 eV", "layers": [{"material": "PbSn₀.₇₅Ti₀.₂₅O₃", "is_an_ordered_model_of_an_alloy": true, "strains_along_the_cell_vectors_in_the_plane_percent": [0.0, 0.0], "principal_strains_in_the_plane_percent": [0.0, 0.0], "strain_along_the_growth_percent": 0.24, "mean_bonds_A": {"Sn–O": 2.064, "Ti–O": 1.984}, "mean_B_O_B_angles_degrees": {"in the plane": 163.6, "across the plane": 164.0}, "electronic_permittivity_r2scan": 5.95, "share_of_exact_exchange": 0.168, "orbitals_of_the_edges_r2scan": {"valence": {"O 2s": 0.006, "O 2p": 0.705, "Sn 5p": 0.01, "Pb 6s": 0.276}, "conduction": {"O 2s": 0.189, "O 2p": 0.112, "Sn 5s": 0.071, "Ti 3d": 0.168, "Pb 6p": 0.457}}, "gap_eV": {"r²SCAN": 2.949, "HSE06": 3.607, "dielectric-dependent hybrid": 3.7, "that hybrid with spin–orbit coupling": 3.455}, "structure_before_relaxing_A": {"symbols": ["O", "O", "O", "O", "O", "O", "O", "O", "O", "O", "O", "O", "Sn", "Sn", "Sn", "Ti", "Pb", "Pb", "Pb", "Pb"], "cell": [[5.71, 0.0, 0.0], [0.0, 5.71, 0.0], [0.0, 0.0, 8.075]], "positions": [[1.28475, 1.57025, -0.201879], [4.13975, 1.28475, 0.201879], [1.57025, 4.42525, -0.201879], [4.42525, 4.13975, 0.201879], [0.285494, 0.0, 2.01875], [2.569506, 2.855, 2.01875], [1.28475, 1.57025, 4.239379], [4.13975, 1.28475, 3.835621], [1.57025, 4.42525, 4.239379], [4.42525, 4.13975, 3.835621], [-0.285494, 0.0, 6.05625], [3.140494, 2.855, 6.05625], [0.0, 0.0, 0.0], [2.855, 2.855, 0.0], [0.0, 0.0, 4.0375], [2.855, 2.855, 4.0375], [2.855, 0.0, 2.01875], [0.0, 2.855, 2.01875], [2.855, 0.0, 6.05625], [0.0, 2.855, 6.05625]]}, "structure_after_relaxing_A": {"symbols": ["O", "O", "O", "O", "O", "O", "O", "O", "O", "O", "O", "O", "Sn", "Sn", "Sn", "Ti", "Pb", "Pb", "Pb", "Pb"], "cell": [[5.71, 0.0, 0.0], [0.0, 5.71, 0.0], [0.01939, -0.040184, 8.09405]], "positions": [[1.185905, 1.646767, 7.858773], [3.996218, 1.141278, 0.006365], [1.733171, 4.528537, 8.087684], [4.543485, 4.023049, 0.235276], [0.232878, 0.202638, 2.025678], [2.68034, 2.662852, 2.069], [1.517392, 1.395849, 4.268238], [4.326292, 1.507422, 4.038067], [1.403097, 4.162393, 4.055983], [4.211997, 4.273966, 3.825812], [5.496512, -0.242823, 6.068371], [3.04905, 3.006964, 6.02505], [0.0, 0.0, 0.0], [2.855, 2.855, 0.0], [0.009695, -0.020092, 4.047025], [2.864695, 2.834908, 4.047025], [2.827742, 0.03442, 2.041162], [0.040969, 2.813935, 2.115696], [2.901648, -0.074604, 6.052888], [-0.021579, 2.855881, 5.978353]]}}, {"material": "Ba₀.₅Pb₀.₅HfO₃", "is_an_ordered_model_of_an_alloy": true, "strains_along_the_cell_vectors_in_the_plane_percent": [-2.58, -2.58], "principal_strains_in_the_plane_percent": [-2.58, -2.58], "strain_along_the_growth_percent": 2.31, "mean_bonds_A": {"Hf–O": 2.074}, "mean_B_O_B_angles_degrees": {"in the plane": 160.1, "across the plane": 174.7}, "electronic_permittivity_r2scan": 5.07, "share_of_exact_exchange": 0.197, "orbitals_of_the_edges_r2scan": {"valence": {"O 2p": 0.782, "Pb 6s": 0.212}, "conduction": {"O 2s": 0.113, "O 2p": 0.087, "Hf 5s": 0.007, "Hf 6s": 0.008, "Hf 5d": 0.035, "Ba 5s": 0.008, "Ba 6s": 0.051, "Pb 6p": 0.692}}, "gap_eV": {"r²SCAN": 3.858, "HSE06": 4.463, "dielectric-dependent hybrid": 4.771, "that hybrid with spin–orbit coupling": 3.964}, "structure_before_relaxing_A": {"symbols": ["O", "O", "O", "O", "O", "O", "O", "O", "O", "O", "O", "O", "Hf", "Hf", "Hf", "Hf", "Ba", "Pb", "Ba", "Pb"], "cell": [[5.71, 0.0, 0.0], [0.0, 5.71, 0.0], [0.0, 0.0, 8.418818]], "positions": [[1.28475, 1.57025, -0.210488], [4.13975, 1.28475, 0.210488], [1.57025, 4.42525, -0.210488], [4.42525, 4.13975, 0.210488], [0.285476, 0.0, 2.104704], [2.569524, 2.855, 2.104704], [1.57025, 1.28475, 4.419897], [4.42525, 1.57025, 3.998921], [1.28475, 4.13975, 4.419897], [4.13975, 4.42525, 3.998921], [-0.285476, 0.0, 6.314113], [3.140476, 2.855, 6.314113], [0.0, 0.0, 0.0], [2.855, 2.855, 0.0], [0.0, 0.0, 4.209409], [2.855, 2.855, 4.209409], [2.855, 0.0, 2.104704], [0.0, 2.855, 2.104704], [2.855, 0.0, 6.314113], [0.0, 2.855, 6.314113]]}, "structure_after_relaxing_A": {"symbols": ["O", "O", "O", "O", "O", "O", "O", "O", "O", "O", "O", "O", "Hf", "Hf", "Hf", "Hf", "Ba", "Pb", "Ba", "Pb"], "cell": [[5.71, 0.0, 0.0], [0.0, 5.71, 0.0], [0.0, -0.025098, 8.479592]], "positions": [[1.175093, 1.65605, 8.426689], [4.03726, 1.183641, 0.035855], [1.67274, 4.501261, 8.443737], [4.534907, 4.028852, 0.052903], [0.056933, -0.006274, 2.119898], [2.716486, 2.848726, 2.119898], [1.67274, 1.171092, 4.275651], [4.534907, 1.668599, 4.186893], [1.175093, 4.016303, 4.292699], [4.03726, 4.51381, 4.203941], [5.653067, -0.018823, 6.359694], [2.993514, 2.836177, 6.359694], [-0.0, 0.0, -0.0], [2.855, 2.855, -0.0], [-0.0, -0.012549, 4.239796], [2.855, 2.842451, 4.239796], [2.868122, -0.006274, 2.119898], [0.097658, 2.848726, 2.119898], [2.841878, -0.018823, 6.359694], [-0.097658, 2.836177, 6.359694]]}}], "superlattice": {"thicknesses_A": {"Ba₀.₅Pb₀.₅HfO₃": 23.3, "PbSn₀.₇₅Ti₀.₂₅O₃": 26.3}, "atoms_held": [1, 3, 6, 8, 11, 14, 17, 20, 23, 26, 29, 31, 34, 36, 39, 42, 45, 48, 51, 53, 56, 59, 63, 66, 70, 73, 76, 79, 82, 85, 89, 92, 95, 98, 102, 105, 108, 111, 115, 118], "structure_before_relaxing_A": {"symbols": ["O", "O", "O", "O", "O", "O", "O", "O", "O", "O", "O", "O", "O", "O", "O", "O", "O", "O", "O", "O", "O", "O", "O", "O", "O", "O", "O", "O", "O", "O", "O", "O", "O", "Hf", "Hf", "Hf", "Hf", "Hf", "Hf", "Hf", "Hf", "Hf", "Hf", "Hf", "Ba", "Ba", "Ba", "Pb", "Pb", "Pb", "Ba", "Ba", "Pb", "Pb", "Pb", "O", "O", "O", "O", "O", "O", "O", "O", "O", "O", "O", "O", "O", "O", "O", "O", "O", "O", "O", "O", "O", "O", "O", "O", "O", "O", "O", "O", "O", "O", "O", "O", "O", "O", "O", "O", "O", "O", "O", "Sn", "Sn", "Sn", "Sn", "Sn", "Sn", "Sn", "Sn", "Sn", "Sn", "Ti", "Ti", "Ti", "Pb", "Pb", "Pb", "Pb", "Pb", "Pb", "Pb", "Pb", "Pb", "Pb", "Pb", "Pb", "Pb"], "cell": [[5.71, 0.0, 0.0], [0.0, 5.71, 0.0], [0.063018, -0.199618, 49.62454]], "positions": [[1.23811, 1.48153, 49.571637], [1.175093, 1.65605, 8.426689], [1.175093, 1.630952, 16.906281], [4.03726, 1.158543, 8.515447], [4.03726, 1.133445, 16.995039], [1.735758, 4.326741, 49.588686], [1.67274, 4.501261, 8.443737], [1.67274, 4.476163, 16.923329], [4.534907, 4.003754, 8.532495], [4.534907, 3.978656, 17.012087], [0.056933, -0.006274, 2.119898], [0.056933, -0.031372, 10.59949], [0.056933, -0.05647, 19.079082], [2.716486, 2.848726, 2.119898], [2.716486, 2.823628, 10.59949], [2.716486, 2.79853, 19.079082], [1.67274, 1.171092, 4.275651], [1.67274, 1.145994, 12.755243], [1.67274, 1.120896, 21.234835], [4.534907, 1.668599, 4.186893], [4.534907, 1.643501, 12.666485], [4.534907, 1.618403, 21.146077], [1.175093, 4.016303, 4.292699], [1.175093, 3.991205, 12.772291], [1.175093, 3.966107, 21.251883], [4.03726, 4.51381, 4.203941], [4.03726, 4.488712, 12.683533], [4.03726, 4.463614, 21.163125], [5.653067, -0.018823, 6.359694], [5.653067, -0.043921, 14.839286], [2.993514, 2.836177, 6.359694], [2.993514, 2.811079, 14.839286], [2.993514, 2.785981, 23.318878], [0.0, -0.0, 0.0], [5.71, -0.025098, 8.479592], [5.71, -0.050196, 16.959184], [2.855, 2.829902, 8.479592], [2.855, 2.804804, 16.959184], [5.71, -0.012549, 4.239796], [5.71, -0.037647, 12.719388], [5.71, -0.062745, 21.19898], [2.855, 2.842451, 4.239796], [2.855, 2.817353, 12.719388], [2.855, 2.792255, 21.19898], [2.868122, -0.006274, 2.119898], [2.868122, -0.031372, 10.59949], [2.868122, -0.05647, 19.079082], [0.097658, 2.848726, 2.119898], [0.097658, 2.823628, 10.59949], [0.097658, 2.79853, 19.079082], [2.841878, -0.018823, 6.359694], [2.841878, -0.043921, 14.839286], [5.612342, 2.836177, 6.359694], [5.612342, 2.811079, 14.839286], [5.612342, 2.785981, 23.318878], [1.171363, 1.607886, 25.107114], [1.190753, 1.567702, 33.201164], [1.210143, 1.527518, 41.295214], [4.001066, 1.062213, 25.348756], [4.020456, 1.022029, 33.442806], [4.039846, 0.981845, 41.536856], [3.996218, 1.141278, 0.006365], [1.718629, 4.489656, 25.336025], [1.738019, 4.449472, 33.430075], [1.757409, 4.409288, 41.524125], [4.548333, 3.943984, 25.577667], [4.567723, 3.9038, 33.671717], [4.587113, 3.863616, 41.765767], [4.543485, 4.023049, 0.235276], [0.237726, 0.123573, 27.368069], [0.257116, 0.083389, 35.462119], [0.276506, 0.043205, 43.556169], [2.685188, 2.583787, 27.411391], [2.704578, 2.543603, 35.505441], [2.723968, 2.503419, 43.599491], [1.52224, 1.316784, 29.610629], [1.54163, 1.2766, 37.704679], [1.56102, 1.236416, 45.798729], [4.33114, 1.428357, 29.380458], [4.35053, 1.388173, 37.474508], [4.36992, 1.347989, 45.568558], [1.407945, 4.083328, 29.398374], [1.427335, 4.043144, 37.492424], [1.446725, 4.00296, 45.586474], [4.216845, 4.194901, 29.168203], [4.236235, 4.154717, 37.262253], [4.255625, 4.114533, 45.356303], [5.48197, 5.428296, 23.316712], [5.50136, 5.388112, 31.410762], [5.52075, 5.347928, 39.504812], [5.54014, 5.307744, 47.598862], [3.053898, 2.927899, 31.367441], [3.073288, 2.887715, 39.461491], [3.092678, 2.847531, 47.555541], [5.714848, -0.079065, 25.342391], [5.734238, -0.119249, 33.436441], [5.753628, -0.159433, 41.530491], [2.859848, 2.775935, 25.342391], [2.879238, 2.735751, 33.436441], [2.898628, 2.695567, 41.530491], [2.855, 2.855, 0.0], [5.724543, -0.099157, 29.389416], [5.743933, -0.139341, 37.483466], [5.763323, -0.179525, 45.577516], [2.869543, 2.755843, 29.389416], [2.888933, 2.715659, 37.483466], [2.908323, 2.675475, 45.577516], [2.83259, -0.044645, 27.383553], [2.85198, -0.084829, 35.477603], [2.87137, -0.125013, 43.571653], [0.045817, 2.73487, 27.458087], [0.065207, 2.694686, 35.552137], [0.084597, 2.654502, 43.646187], [2.887106, 5.596515, 23.301229], [2.906496, 5.556331, 31.395279], [2.925886, 5.516147, 39.489329], [2.945276, 5.475963, 47.583379], [5.693269, 2.776816, 31.320744], [5.712659, 2.736632, 39.414794], [5.732049, 2.696448, 47.508844]]}, "structure_after_relaxing_A": {"symbols": ["O", "O", "O", "O", "O", "O", "O", "O", "O", "O", "O", "O", "O", "O", "O", "O", "O", "O", "O", "O", "O", "O", "O", "O", "O", "O", "O", "O", "O", "O", "O", "O", "O", "Hf", "Hf", "Hf", "Hf", "Hf", "Hf", "Hf", "Hf", "Hf", "Hf", "Hf", "Ba", "Ba", "Ba", "Pb", "Pb", "Pb", "Ba", "Ba", "Pb", "Pb", "Pb", "O", "O", "O", "O", "O", "O", "O", "O", "O", "O", "O", "O", "O", "O", "O", "O", "O", "O", "O", "O", "O", "O", "O", "O", "O", "O", "O", "O", "O", "O", "O", "O", "O", "O", "O", "O", "O", "O", "O", "Sn", "Sn", "Sn", "Sn", "Sn", "Sn", "Sn", "Sn", "Sn", "Sn", "Ti", "Ti", "Ti", "Pb", "Pb", "Pb", "Pb", "Pb", "Pb", "Pb", "Pb", "Pb", "Pb", "Pb", "Pb", "Pb"], "cell": [[5.71, 0.0, 0.0], [0.0, 5.71, 0.0], [0.063018, -0.199618, 49.62454]], "positions": [[1.27175, 1.464278, 49.666743], [1.175093, 1.65605, 8.426689], [1.170914, 1.634323, 16.861103], [4.03726, 1.158543, 8.515447], [4.038215, 1.142098, 16.982365], [1.735419, 4.32684, 49.590524], [1.67274, 4.501261, 8.443737], [1.661523, 4.474484, 16.936563], [4.534907, 4.003754, 8.532495], [4.50847, 4.005089, 17.031438], [0.052837, -0.074056, 2.143695], [0.056933, -0.031372, 10.59949], [0.074442, 0.071227, 19.076514], [2.700698, 2.879353, 2.139626], [2.716486, 2.823628, 10.59949], [2.716615, 2.740478, 19.079384], [1.662051, 1.174902, 4.285463], [1.67274, 1.145994, 12.755243], [1.694468, 1.100033, 21.331566], [4.512599, 1.660903, 4.197778], [4.534907, 1.643501, 12.666485], [4.554226, 1.630679, 21.129373], [1.159534, 4.017664, 4.312029], [1.175093, 3.991205, 12.772291], [1.163169, 3.948769, 21.145353], [4.029093, 4.517851, 4.212344], [4.03726, 4.488712, 12.683533], [4.032731, 4.471785, 21.116323], [5.649722, -0.091085, 6.368829], [5.653067, -0.043921, 14.839286], [2.977327, 2.851955, 6.362613], [2.993514, 2.811079, 14.839286], [3.01723, 2.914095, 23.2932], [-0.017322, 0.032523, 0.048532], [5.71, -0.025098, 8.479592], [5.70798, -0.049668, 16.949007], [2.855, 2.829902, 8.479592], [2.848189, 2.801354, 16.958019], [5.702391, 0.005071, 4.255949], [5.71, -0.037647, 12.719388], [5.718414, -0.065789, 21.180408], [2.846171, 2.853121, 4.248857], [2.855, 2.817353, 12.719388], [2.8598, 2.787855, 21.191756], [2.859704, 0.016853, 2.122074], [2.868122, -0.031372, 10.59949], [2.865228, -0.06828, 19.073296], [0.07334, 2.933085, 2.148617], [0.097658, 2.823628, 10.59949], [0.072937, 2.718754, 19.072419], [2.839458, -0.004718, 6.364133], [2.841878, -0.043921, 14.839286], [5.621581, 2.921194, 6.368914], [5.612342, 2.811079, 14.839286], [5.657036, 2.843936, 23.258057], [1.163263, 1.62622, 25.164603], [1.190753, 1.567702, 33.201164], [1.23942, 1.494387, 41.270545], [3.999758, 1.049578, 25.346274], [4.020456, 1.022029, 33.442806], [4.075326, 1.012061, 41.539638], [4.062468, 1.243176, 0.026734], [1.727222, 4.487384, 25.351962], [1.738019, 4.449472, 33.430075], [1.758718, 4.395973, 41.507991], [4.579955, 3.922184, 25.492172], [4.567723, 3.9038, 33.671717], [4.570297, 3.880777, 41.738741], [4.500394, 4.050409, 0.132912], [0.197084, 0.125329, 27.361061], [0.257116, 0.083389, 35.462119], [0.314923, -0.091336, 43.557482], [2.669785, 2.576291, 27.407694], [2.704578, 2.543603, 35.505441], [2.888568, 2.682147, 43.603222], [1.457768, 1.340176, 29.598888], [1.54163, 1.2766, 37.704679], [1.515362, 1.33947, 45.71314], [4.272632, 1.39573, 29.388062], [4.35053, 1.388173, 37.474508], [4.329203, 1.312588, 45.574956], [1.387996, 4.082158, 29.379195], [1.427335, 4.043144, 37.492424], [1.656451, 4.181004, 45.600031], [4.186789, 4.196183, 29.195489], [4.236235, 4.154717, 37.262253], [4.453532, 4.013735, 45.447678], [5.578807, 5.493505, 23.280814], [5.485794, 5.430279, 31.409305], [5.52075, 5.347928, 39.504812], [5.7733, 5.401847, 47.598581], [2.952557, 2.911878, 31.361045], [3.073288, 2.887715, 39.461491], [3.092692, 2.853222, 47.561271], [5.721587, -0.081038, 25.321996], [5.734238, -0.119249, 33.436441], [5.755097, -0.151285, 41.529141], [2.875734, 2.776189, 25.351097], [2.879238, 2.735751, 33.436441], [2.882109, 2.669826, 41.513056], [2.83563, 2.858366, 0.039079], [5.718196, -0.110275, 29.386275], [5.743933, -0.139341, 37.483466], [5.762342, -0.152467, 45.579641], [2.92381, 2.777734, 29.407065], [2.888933, 2.715659, 37.483466], [2.838193, 2.605952, 45.568432], [2.835102, -0.013991, 27.389637], [2.85198, -0.084829, 35.477603], [2.805921, -0.348071, 43.575362], [0.154283, 2.698586, 27.425571], [0.065207, 2.694686, 35.552137], [-0.17691, 2.711988, 43.657128], [2.902274, 5.595658, 23.305297], [2.933637, 5.57774, 31.397328], [2.925886, 5.516147, 39.489329], [2.778824, 5.336806, 47.569086], [5.845347, 2.73441, 31.289352], [5.712659, 2.736632, 39.414794], [5.527803, 2.749467, 47.558125]]}}, "run_times": ["r²SCAN relaxation of a strained layer in the DFT code, 4 runs (20 atoms): 46 to 78 s each on 16 vCPUs (AMD EPYC, Intel Xeon).", "r²SCAN bands and permittivity of a strained layer in the DFT code, 2 runs (20 atoms): 113 to 184 s each on 16 vCPUs (AMD EPYC, Intel Xeon).", "r²SCAN, HSE06, dielectric-dependent hybrid and spin–orbit levels of a strained layer in the DFT code, 2 runs (20 atoms): 184 to 596 s each on 16 vCPUs (AMD EPYC, Intel Xeon).", "r²SCAN relaxation of the superlattice (120 atoms): 618 s on 16 vCPUs (Intel Xeon)."]}